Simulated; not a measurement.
{"formula": "CaNi6Al12", "space_group": "R-3m", "property": "orbital make-up of the electronic states", "method": {"name": "r²SCAN, with Löwdin's projections of the states", "program": "our DFT code", "known_error": "In our tests on 61 crystals, our DFT code and VASP agreed within 0.05 eV on a centre and 1 point on a share nine times in ten, but another choice of orbitals often changes a share by 10 to 60% of itself, and typically moves a centre by 0.1 eV, or by 0.3 for an early metal's d and 0.7 for a metal's p."}, "notes": ["Our DFT code projects the states on free atoms' orbitals, made orthogonal by Löwdin's method, and our own script averages over energy, so counts and shares are approximate.", "A shell's centre is the mean energy of the middle 80% of its filled states, over all its element's atoms, and its marks are the means around their 10% and 90% points. Its count includes its share of the bonds, so a formally empty shell has one too.", "Energies are from the Fermi level, and states are counted down to −12 eV, or −17 for Al 3p. A shell may have gaps between its marks, so its centre is a mean and needn't be a level. Weight in a distant band can pull a mark far out, and the centre too.", "Densities of states are of both spins, and are converged to about 5%, except beside narrow peaks and in dips. Those at the Fermi level are averaged over about 0.1 eV, so beside a steep edge they take in its tail.", "The rest of the states lies in shells that aren't named, such as most elements' outer s, or in no orbital, as between the atoms. Most metals' empty p shells aren't projected on, so their neighbours' counts and shares take in part of that weight.", "The empty d shell of Ca is projected on for the shares, and not for the counts.", "The d shell of Ca is wide enough to take in part of the neighbours' states, so its weight at the Fermi level can be too high."], "caution": "The crystal's structure or ground state is in some doubt; see the notes after the results.", "structure": {"cell": {"a": 10.92, "c": 8.291}, "sites": [["Ca", "3a", 0, 0, 0], ["Ni", "18h", 0.1406, 0.8594, 0.5864], ["Al", "18g", 0.3798, 0, 0.5], ["Al", "18h", 0.0876, 0.9124, 0.3293]], "relaxed_in": "r²SCAN", "starting_structure": "a calculated one from the Alexandria database"}, "values": {"filled_shells": {"Ni 3d": {"electrons_per_atom": 8.9, "centre_eV": -2.68, "lower_mark_eV": -4.0, "upper_mark_eV": -1.7}, "Al 3p": {"electrons_per_atom": 2.3, "centre_eV": -3.99, "lower_mark_eV": -8.1, "upper_mark_eV": -1.0}}, "states_at_the_fermi_level_per_eV_per_atom": 0.15, "mean_states_per_eV_per_atom_in_ranges_from_the_fermi_level": {"−1.5 to 0 eV": 0.34, "−0.3 to 0 eV": 0.2, "0 to 0.3 eV": 0.28, "0 to 1.5 eV": 0.3}, "shares_at_the_fermi_level_percent": {"Al 3p": 45, "Ni 3d": 26, "Ca 3d": 3, "the rest": 26}, "states_at_the_fermi_level_per_eV_per_atom_of_its_element": {"Ca 3d": 0.099, "Ni 3d": 0.13, "Al 3p": 0.11}}, "ground_state": {"method": "r²SCAN", "program": "our DFT code", "energy_above_hull_meV_per_atom": 116, "magnetic_order": "none"}, "notes_on_the_results": {"notes": ["Within 1.5 eV of the Fermi level the density of states, per eV and atom and averaged over about 0.1 eV, is highest (0.64) at the lower end of that range. Within 1.5 eV of the Fermi level it is lowest (0.13) at −0.05 eV.", "The remaining notes are on the crystal's structure and ground state.", "The ground state's bands, in r²SCAN, touch or overlap only slightly, and that functional can close a real gap."]}, "run_times": {"this_property": ["Our DFT code, r²SCAN single point with density of states, 2 runs (19 atoms, 6×6×6 k-mesh, 11×11×11 k-mesh for the density of states): 35 to 45 s each on 16 vCPUs (Intel Xeon).", "Of these, the runs added for the analysis of the shells (methods run: r²SCAN) used 12 vCPU-minutes.", "Of these, the runs added for the analysis of the Fermi level (methods run: r²SCAN) used 9.3 vCPU-minutes.", "A calculation may also rest on runs that weren't added for it."]}}